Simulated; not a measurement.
{"formula": "RbNaMgP2O7", "space_group": "Cmc2_1", "property": "orbital make-up of the electronic states", "method": {"name": "r²SCAN, with Löwdin's projections of the states", "program": "our DFT code", "known_error": "In our tests on 61 crystals, our DFT code and VASP agreed within 0.05 eV on a centre and 1 point on a share nine times in ten, but another choice of orbitals often changes a share by 10 to 60% of itself, and typically moves a centre by 0.1 eV, or by 0.3 for an early metal's d and 0.7 for a metal's p."}, "notes": ["Our DFT code projects the states on free atoms' orbitals, made orthogonal by Löwdin's method, and our own script averages over energy, so counts and shares are approximate.", "A shell's centre is the mean energy of the middle 80% of its filled states, over all its element's atoms, and its marks are the means around their 10% and 90% points. Its count includes its share of the bonds, so a formally empty shell has one too.", "What a shell has below the lowest energy that is counted, as in the 2s bands of N, O and F, is left out, so its count can be short.", "Energies are from the valence-band top, and states are counted down to −12 eV, or −17 for Rb 4p. A shell may have gaps between its marks, so its centre is a mean and needn't be a level. Weight in a distant band can pull a mark far out, and the centre too.", "The shares of the highest filled and the lowest empty state are means over any states that are degenerate with them. Those within 0.3 eV can differ, since a flatter band nearby can outweigh that state.", "These states are calculated without spin–orbit coupling, which would split Rb 4p.", "The remaining notes are on the crystal's structure and ground state.", "A real form can lie above another if it is made at high pressure or temperature. DFT can also misrank two forms, as r²SCAN puts rutile above anatase, and hcp Co above bcc.", "The gap in r²SCAN is typically 20 to 30% too narrow, by our tests."], "caution": "Some of these results are doubtful; see the notes after them.", "structure": {"cell": {"a": 5.263, "b": 14.444, "c": 9.746}, "sites": [["Rb", "4a", 0, 0.1011, 0], ["Na", "4a", 0, 0.3611, 0.1942], ["Mg", "4a", 0, 0.1874, 0.4302], ["P", "4a", 0, 0.285, 0.7369], ["P", "4a", 0, 0.4445, 0.9092], ["O", "4a", 0, 0.2725, 0.5835], ["O", "4a", 0, 0.3963, 0.7566], ["O", "4a", 0, 0.4538, 0.38], ["O", "8b", 0.2369, 0.409, 0.9828], ["O", "8b", 0.2404, 0.2489, 0.8049]], "relaxed_in": "r²SCAN", "starting_structure": "a calculated one from the Materials Cloud three-dimensional crystals database, as copied in the data set Massive Atomic Diversity"}, "values": {"filled_shells": {"Rb 4p": {"electrons_per_atom": 6.0, "centre_eV": -8.8, "lower_mark_eV": -8.9, "upper_mark_eV": -8.7}, "P 3p": {"electrons_per_atom": 1.1, "centre_eV": -5.02, "lower_mark_eV": -8.3, "upper_mark_eV": -2.4}, "O 2p": {"electrons_per_atom": 5.1, "centre_eV": -2.7, "lower_mark_eV": -6.2, "upper_mark_eV": -0.7}}, "shares_within_0.3_eV_of_the_valence_band_top_percent": {"O 2p": 99, "the rest": 1}, "shares_within_0.3_eV_of_the_conduction_band_bottom_percent": {"O 2p": 2, "the rest": 98}, "shares_of_the_highest_filled_state_percent": {"O 2p": 99, "the rest": 1}, "shares_of_the_lowest_empty_state_percent": {"the rest": 100}}, "ground_state": {"method": "r²SCAN", "program": "our DFT code", "energy_above_hull_meV_per_atom": 6, "magnetic_order": "none"}, "notes_on_the_results": {"notes": ["The highest energy at which Rb 4p holds most of the states is −8.64 eV, and the next band begins 1.05 eV above that.", "The rest of the states lies in shells that aren't named, such as most elements' outer s, or in no orbital, as between the atoms. At the conduction-band bottom it is so large that the named shells are a poor description. Most metals' empty p shells aren't projected on, so their neighbours' counts and shares take in part of that weight.", "The remaining notes are on the crystal's structure and ground state.", "The crystal lies 6 meV per atom above another structure of this formula, a measured one (COD 4127085) in space group Pna2_1."]}, "run_times": {"this_property": ["Our DFT code, r²SCAN single point with density of states (24 atoms, 75 k-points, 726-point k-mesh for the density of states): 70 s on 16 vCPUs (AMD EPYC)."]}}